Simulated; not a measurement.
{"material": "amorphous Y₀.₆Er₀.₄O₁.₅ on 4H-SiC", "family": "amorphous insulators on GaN and silicon carbide", "design": {"channel": "4H-SiC", "host": "Y", "guest": "Er", "share": 0.4, "nitrogen": 0}, "what": "one periodic stack of amorphous Y₀.₆Er₀.₄O₁.₅ and 4H-SiC(0001), with two interfaces", "formula": "Er15Y23C120H24O69Si120", "method": "Quenched from the melt with the learned potential PET-MAD, and partly relaxed in r²SCAN (our DFT code) with the channel's inner planes held. The barriers use this stack's line-up, HSE06 edges for the channel, and dielectric-dependent PBE0 edges for the vibrating glass. The channel is two mirrored halves, whose backs are capped with hydrogen and face each other across a gap.", "check_against_measurements": {"summary": "Barriers for holes were compared with 18 photoemission values from three groups, mostly of simple oxides on GaN. A change of insulator within one group's values was 0.63 eV off, against 1.03 eV for predicting no change, but among the metal oxides alone it was hardly better than predicting no change. Barriers for electrons failed the same check (1.6 eV off, no better than no change), and oxynitrides, the interface's own dipole and the other properties are unchecked.", "properties": {"barrier for holes": {"bar": "missed, with an error in a change of 0.63 eV, where 0.5 was allowed and predicting no change gives 1.03", "least_change_taken_as_resolved": "0.65 eV"}}, "failed": {"barrier for electrons": "an error in a change of 1.63 eV, against a bar of 0.50 and 1.60 for predicting no change"}}, "known_limit": "Against 12 measured cases on GaN and SiC, ten of this method's conduction edges were within about 0.8 eV, as often high as low. MgO's was about 3 eV too low, and that of an oxide of Al and Ti 1.5 eV too high. So a change in the barrier for electrons between insulators was no better than predicting none. Where our DFT code holds a lanthanide's 4f shell in the core, it uses pslibrary's PAW files with an added f projector. That projector was set by agreement with VASP, so a repeat in VASP isn't wholly independent.", "caveats": ["The learned potential treated Er as Y. DFT has Er with its 4f shell in the core, so the edges leave out any 4f levels.", "By our own rule, a cell is partly crystallised if its cations' strongest Bragg peak is over half a perfect crystal's. Glassy ones have 0.15 to 0.4 of it, and some lie between.", "The hybrid's gaps of these glasses can miss those of real films by about 2 eV either way. Silica's is 9.9 eV against a measured 8.9 (Afanas'ev and Stesmans, 2000), and MgO's barriers on GaN are 2.3 eV for holes and 0.1 for electrons, against a measured 1.2 and 2.8 (Supardan and colleagues, 2019)."], "quench_ps": 13.8, "partly_crystallised": false, "strongest_bragg_peak_of_the_cations": 0.469, "barriers_ev": {"electrons": -0.159, "holes": 2.628}, "r2scan_gap_at_one_k_point_ev": 2.562, "largest_force_left_ev_angstrom": 0.193, "structure_from_learned_potential": {"lattice_angstrom": [[9.228, 5.328, 0.0], [-9.228, 5.328, 0.0], [0.0, 0.0, 45.321]], "sites_fractional": [["Si", 0.999, 0.5036, 0.6059], ["Si", 0.1638, 0.833, 0.6039], ["Si", 0.0034, 0.0019, 0.6055], ["Si", 0.1673, 0.3389, 0.6065], ["Si", 0.3359, 0.6741, 0.6062], ["Si", 0.3347, 0.1751, 0.602], ["Si", 0.5035, 0.5093, 0.6035], ["Si", 0.6657, 0.8421, 0.6056], ["Si", 0.4956, 0.0072, 0.6049], ["Si", 0.6642, 0.3393, 0.6056], ["Si", 0.8306, 0.6717, 0.6049], ["Si", 0.8361, 0.1718, 0.6072], ["C", 0.167, 0.668, 0.5913], ["C", 0.3295, 0.0032, 0.5901], ["C", 0.1651, 0.1719, 0.591], ["C", 0.3329, 0.5049, 0.5919], ["C", 0.4995, 0.8402, 0.5913], ["C", 0.5023, 0.341, 0.5897], ["C", 0.6679, 0.6761, 0.5905], ["C", 0.836, 0.0054, 0.5925], ["C", 0.6682, 0.1719, 0.5925], ["C", 0.8327, 0.5044, 0.5917], ["C", 0.9989, 0.8353, 0.5907], ["C", 0.0003, 0.3371, 0.5921], ["Si", 0.1667, 0.6665, 0.5494], ["Si", 0.3326, 0.0, 0.5488], ["Si", 0.1658, 0.1677, 0.5492], ["Si", 0.3326, 0.5006, 0.5496], ["Si", 0.4997, 0.8342, 0.5495], ["Si", 0.501, 0.3349, 0.5486], ["Si", 0.6671, 0.6686, 0.5491], ["Si", 0.8337, 0.0011, 0.5499], ["Si", 0.6674, 0.1677, 0.5499], ["Si", 0.8332, 0.5006, 0.5496], ["Si", 0.9996, 0.8336, 0.5491], ["Si", 0.9999, 0.3337, 0.5498], ["C", 0.1667, 0.5, 0.5353], ["C", 0.3333, 0.8333, 0.5353], ["C", 0.1667, 1.0, 0.5353], ["C", 0.3333, 0.3333, 0.5353], ["C", 0.5, 0.6667, 0.5353], ["C", 0.5, 0.1667, 0.5353], ["C", 0.6667, 0.5, 0.5353], ["C", 0.8333, 0.8333, 0.5353], ["C", 0.6667, 1.0, 0.5353], ["C", 0.8333, 0.3333, 0.5353], ["C", 0.0, 0.6667, 0.5353], ["C", 0.0, 0.1667, 0.5353], ["Si", 0.1667, 0.5, 0.4936], ["Si", 0.3333, 0.8333, 0.4936], ["Si", 0.1667, 1.0, 0.4936], ["Si", 0.3333, 0.3333, 0.4936], ["Si", 0.5, 0.6667, 0.4936], ["Si", 0.5, 0.1667, 0.4936], ["Si", 0.6667, 0.5, 0.4936], ["Si", 0.8333, 0.8333, 0.4936], ["Si", 0.6667, 1.0, 0.4936], ["Si", 0.8333, 0.3333, 0.4936], ["Si", 0.0, 0.6667, 0.4936], ["Si", 0.0, 0.1667, 0.4936], ["C", 0.1667, 0.6667, 0.4796], ["C", 0.3333, 0.0, 0.4796], ["C", 0.1667, 0.1667, 0.4796], ["C", 0.3333, 0.5, 0.4796], ["C", 0.5, 0.8333, 0.4796], ["C", 0.5, 0.3333, 0.4796], ["C", 0.6667, 0.6667, 0.4796], ["C", 0.8333, 0.0, 0.4796], ["C", 0.6667, 0.1667, 0.4796], ["C", 0.8333, 0.5, 0.4796], ["C", 0.0, 0.8333, 0.4796], ["C", 0.0, 0.3333, 0.4796], ["Si", 0.1667, 0.6667, 0.438], ["Si", 0.3333, 0.0, 0.438], ["Si", 0.1667, 0.1667, 0.438], ["Si", 0.3333, 0.5, 0.438], ["Si", 0.5, 0.8333, 0.438], ["Si", 0.5, 0.3333, 0.438], ["Si", 0.6667, 0.6667, 0.438], ["Si", 0.8333, 0.0, 0.438], ["Si", 0.6667, 0.1667, 0.438], ["Si", 0.8333, 0.5, 0.438], ["Si", 0.0, 0.8333, 0.438], ["Si", 0.0, 0.3333, 0.438], ["C", 1.0, 0.5, 0.4242], ["C", 0.1667, 0.8333, 0.4242], ["C", 0.0, 0.0, 0.4242], ["C", 0.1667, 0.3333, 0.4242], ["C", 0.3333, 0.6667, 0.4242], ["C", 0.3333, 0.1667, 0.4242], ["C", 0.5, 0.5, 0.4242], ["C", 0.6667, 0.8333, 0.4242], ["C", 0.5, 1.0, 0.4242], ["C", 0.6667, 0.3333, 0.4242], ["C", 0.8333, 0.6667, 0.4242], ["C", 0.8333, 0.1667, 0.4242], ["Si", 1.0, 0.5, 0.3824], ["Si", 0.1667, 0.8333, 0.3824], ["Si", 0.0, 0.0, 0.3824], ["Si", 0.1667, 0.3333, 0.3824], ["Si", 0.3333, 0.6667, 0.3824], ["Si", 0.3333, 0.1667, 0.3824], ["Si", 0.5, 0.5, 0.3824], ["Si", 0.6667, 0.8333, 0.3824], ["Si", 0.5, 1.0, 0.3824], ["Si", 0.6667, 0.3333, 0.3824], ["Si", 0.8333, 0.6667, 0.3824], ["Si", 0.8333, 0.1667, 0.3824], ["C", 0.1667, 0.6667, 0.3685], ["C", 0.3333, 0.0, 0.3685], ["C", 0.1667, 0.1667, 0.3685], ["C", 0.3333, 0.5, 0.3685], ["C", 0.5, 0.8333, 0.3685], ["C", 0.5, 0.3333, 0.3685], ["C", 0.6667, 0.6667, 0.3685], ["C", 0.8333, 0.0, 0.3685], ["C", 0.6667, 0.1667, 0.3685], ["C", 0.8333, 0.5, 0.3685], ["C", 0.0, 0.8333, 0.3685], ["C", 0.0, 0.3333, 0.3685], ["H", 0.1667, 0.6667, 0.3449], ["H", 0.3333, 0.0, 0.3449], ["H", 0.1667, 0.1667, 0.3449], ["H", 0.3333, 0.5, 0.3449], ["H", 0.5, 0.8333, 0.3449], ["H", 0.5, 0.3333, 0.3449], ["H", 0.6667, 0.6667, 0.3449], ["H", 0.8333, 0.0, 0.3449], ["H", 0.6667, 0.1667, 0.3449], ["H", 0.8333, 0.5, 0.3449], ["H", 0.0, 0.8333, 0.3449], ["H", 0.0, 0.3333, 0.3449], ["Si", 0.0084, 0.5041, 0.0001], ["Si", 0.1688, 0.8381, 0.999], ["Si", 0.0015, 0.0029, 0.9986], ["Si", 0.1697, 0.3345, 0.0003], ["Si", 0.3348, 0.6664, 0.0008], ["Si", 0.3419, 0.1711, 0.9997], ["Si", 0.5039, 0.5016, 0.9991], ["Si", 0.6678, 0.834, 0.9996], ["Si", 0.4986, 0.9963, 0.998], ["Si", 0.6737, 0.3346, 0.9988], ["Si", 0.8376, 0.6685, 0.9996], ["Si", 0.836, 0.1681, 0.0012], ["C", 0.1708, 0.6722, 0.014], ["C", 0.3363, 0.0016, 0.0132], ["C", 0.1703, 0.1671, 0.0129], ["C", 0.3366, 0.5001, 0.0139], ["C", 0.5014, 0.8339, 0.0136], ["C", 0.5073, 0.337, 0.0133], ["C", 0.6696, 0.6673, 0.0133], ["C", 0.836, 0.0009, 0.0138], ["C", 0.6658, 0.165, 0.0129], ["C", 0.8378, 0.5013, 0.0132], ["C", 0.0022, 0.8368, 0.013], ["C", 0.0037, 0.3351, 0.0143], ["Si", 0.1673, 0.668, 0.0555], ["Si", 0.3339, 0.0, 0.0551], ["Si", 0.167, 0.1663, 0.0551], ["Si", 0.3341, 0.5, 0.0555], ["Si", 0.5002, 0.8338, 0.0553], ["Si", 0.5016, 0.3342, 0.0552], ["Si", 0.667, 0.6665, 0.0552], ["Si", 0.834, 0.9999, 0.0554], ["Si", 0.6658, 0.1661, 0.0551], ["Si", 0.8338, 0.5, 0.0552], ["Si", 0.0004, 0.8342, 0.0551], ["Si", 0.0007, 0.3338, 0.0557], ["C", 0.1667, 0.5, 0.0693], ["C", 0.3333, 0.8333, 0.0693], ["C", 0.1667, 1.0, 0.0693], ["C", 0.3333, 0.3333, 0.0693], ["C", 0.5, 0.6667, 0.0693], ["C", 0.5, 0.1667, 0.0693], ["C", 0.6667, 0.5, 0.0693], ["C", 0.8333, 0.8333, 0.0693], ["C", 0.6667, 1.0, 0.0693], ["C", 0.8333, 0.3333, 0.0693], ["C", 0.0, 0.6667, 0.0693], ["C", 0.0, 0.1667, 0.0693], ["Si", 0.1667, 0.5, 0.1111], ["Si", 0.3333, 0.8333, 0.1111], ["Si", 0.1667, 1.0, 0.1111], ["Si", 0.3333, 0.3333, 0.1111], ["Si", 0.5, 0.6667, 0.1111], ["Si", 0.5, 0.1667, 0.1111], ["Si", 0.6667, 0.5, 0.1111], ["Si", 0.8333, 0.8333, 0.1111], ["Si", 0.6667, 1.0, 0.1111], ["Si", 0.8333, 0.3333, 0.1111], ["Si", 0.0, 0.6667, 0.1111], ["Si", 0.0, 0.1667, 0.1111], ["C", 0.1667, 0.6667, 0.125], ["C", 0.3333, 0.0, 0.125], ["C", 0.1667, 0.1667, 0.125], ["C", 0.3333, 0.5, 0.125], ["C", 0.5, 0.8333, 0.125], ["C", 0.5, 0.3333, 0.125], ["C", 0.6667, 0.6667, 0.125], ["C", 0.8333, 0.0, 0.125], ["C", 0.6667, 0.1667, 0.125], ["C", 0.8333, 0.5, 0.125], ["C", 0.0, 0.8333, 0.125], ["C", 0.0, 0.3333, 0.125], ["Si", 0.1667, 0.6667, 0.1667], ["Si", 0.3333, 0.0, 0.1667], ["Si", 0.1667, 0.1667, 0.1667], ["Si", 0.3333, 0.5, 0.1667], ["Si", 0.5, 0.8333, 0.1667], ["Si", 0.5, 0.3333, 0.1667], ["Si", 0.6667, 0.6667, 0.1667], ["Si", 0.8333, 0.0, 0.1667], ["Si", 0.6667, 0.1667, 0.1667], ["Si", 0.8333, 0.5, 0.1667], ["Si", 0.0, 0.8333, 0.1667], ["Si", 0.0, 0.3333, 0.1667], ["C", 1.0, 0.5, 0.1804], ["C", 0.1667, 0.8333, 0.1804], ["C", 0.0, 0.0, 0.1804], ["C", 0.1667, 0.3333, 0.1804], ["C", 0.3333, 0.6667, 0.1804], ["C", 0.3333, 0.1667, 0.1804], ["C", 0.5, 0.5, 0.1804], ["C", 0.6667, 0.8333, 0.1804], ["C", 0.5, 1.0, 0.1804], ["C", 0.6667, 0.3333, 0.1804], ["C", 0.8333, 0.6667, 0.1804], ["C", 0.8333, 0.1667, 0.1804], ["Si", 1.0, 0.5, 0.2222], ["Si", 0.1667, 0.8333, 0.2222], ["Si", 0.0, 0.0, 0.2222], ["Si", 0.1667, 0.3333, 0.2222], ["Si", 0.3333, 0.6667, 0.2222], ["Si", 0.3333, 0.1667, 0.2222], ["Si", 0.5, 0.5, 0.2222], ["Si", 0.6667, 0.8333, 0.2222], ["Si", 0.5, 1.0, 0.2222], ["Si", 0.6667, 0.3333, 0.2222], ["Si", 0.8333, 0.6667, 0.2222], ["Si", 0.8333, 0.1667, 0.2222], ["C", 0.1667, 0.6667, 0.2361], ["C", 0.3333, 0.0, 0.2361], ["C", 0.1667, 0.1667, 0.2361], ["C", 0.3333, 0.5, 0.2361], ["C", 0.5, 0.8333, 0.2361], ["C", 0.5, 0.3333, 0.2361], ["C", 0.6667, 0.6667, 0.2361], ["C", 0.8333, 0.0, 0.2361], ["C", 0.6667, 0.1667, 0.2361], ["C", 0.8333, 0.5, 0.2361], ["C", 0.0, 0.8333, 0.2361], ["C", 0.0, 0.3333, 0.2361], ["H", 0.1667, 0.6667, 0.2597], ["H", 0.3333, 0.0, 0.2597], ["H", 0.1667, 0.1667, 0.2597], ["H", 0.3333, 0.5, 0.2597], ["H", 0.5, 0.8333, 0.2597], ["H", 0.5, 0.3333, 0.2597], ["H", 0.6667, 0.6667, 0.2597], ["H", 0.8333, 0.0, 0.2597], ["H", 0.6667, 0.1667, 0.2597], ["H", 0.8333, 0.5, 0.2597], ["H", 0.0, 0.8333, 0.2597], ["H", 0.0, 0.3333, 0.2597], ["O", 0.9956, 0.5032, 0.6424], ["Y", 0.446, 0.0759, 0.8634], ["Er", 0.7111, 0.549, 0.86], ["O", 0.6846, 0.3343, 0.9618], ["Y", 0.2459, 0.0659, 0.8013], ["O", 0.6588, 0.8507, 0.642], ["O", 0.2597, 0.2881, 0.8025], ["O", 0.4311, 0.523, 0.6949], ["O", 0.7604, 0.7847, 0.7593], ["Y", 0.6734, 0.1239, 0.931], ["O", 0.0066, 0.1967, 0.8491], ["O", 0.2582, 0.0955, 0.8507], ["O", 0.5176, 0.5234, 0.6392], ["O", 0.5159, 0.9448, 0.7548], ["Y", 0.8563, 0.9785, 0.8666], ["Y", 0.8035, 0.8129, 0.9336], ["O", 0.7516, 0.3714, 0.7575], ["Y", 0.4632, 0.3537, 0.6706], ["O", 0.6517, 0.8922, 0.845], ["O", 0.6166, 0.3623, 0.7047], ["O", 0.1649, 0.3415, 0.6436], ["Er", 0.97, 0.8734, 0.7332], ["O", 0.3203, 0.2696, 0.909], ["Er", 0.4378, 0.7016, 0.8593], ["Y", 0.4201, 0.6511, 0.7369], ["O", 0.6545, 0.3431, 0.6419], ["O", 0.6691, 0.8329, 0.964], ["O", 0.7918, 0.0139, 0.9101], ["O", 0.4709, 0.4744, 0.754], ["Er", 0.015, 0.2143, 0.8012], ["O", 0.9806, 0.4925, 0.6982], ["Y", 0.0968, 0.8377, 0.868], ["O", 0.0178, 0.9999, 0.6419], ["O", 0.2855, 0.9431, 0.9005], ["O", 0.7347, 0.1504, 0.7088], ["Y", 0.9966, 0.2145, 0.9314], ["Er", 0.8922, 0.7651, 0.7993], ["O", 0.8482, 0.1782, 0.6442], ["O", 0.1722, 0.8519, 0.9623], ["O", 0.8272, 0.4344, 0.8494], ["O", 0.9528, 0.6778, 0.7586], ["Er", 0.2035, 0.6583, 0.8086], ["Er", 0.0126, 0.4342, 0.873], ["O", 0.0558, 0.6431, 0.8965], ["Er", 0.2703, 0.2828, 0.7355], ["O", 0.7096, 0.5643, 0.9088], ["Er", 0.2135, 0.523, 0.6773], ["Y", 0.2514, 0.3044, 0.8643], ["O", 0.8193, 0.6901, 0.703], ["O", 0.5432, 0.1451, 0.817], ["O", 0.9648, 0.065, 0.7189], ["Y", 0.8889, 0.5241, 0.9325], ["Y", 0.7071, 0.5445, 0.7417], ["O", 0.4064, 0.6984, 0.906], ["Y", 0.7472, 0.9928, 0.7397], ["Er", 0.3321, 0.5012, 0.9336], ["O", 0.1692, 0.3343, 0.9639], ["Y", 0.1954, 0.0409, 0.9316], ["O", 0.6932, 0.5308, 0.8061], ["Er", 0.012, 0.4933, 0.7467], ["Er", 0.9821, 0.6757, 0.6723], ["O", 0.3188, 0.7255, 0.7024], ["Y", 0.0191, 0.1454, 0.6725], ["Y", 0.2958, 0.7901, 0.9318], ["O", 0.4993, 0.4965, 0.9625], ["O", 0.3699, 0.8558, 0.8409], ["O", 0.3293, 0.6577, 0.9648], ["O", 0.0044, 0.9391, 0.9001], ["O", 0.154, 0.8222, 0.6402], ["O", 0.3428, 0.6833, 0.6426], ["O", 0.7859, 0.1087, 0.7866], ["O", 0.1215, 0.8591, 0.7024], ["O", 0.9998, 0.0068, 0.9612], ["Y", 0.5652, 0.9463, 0.805], ["O", 0.8371, 0.1705, 0.9654], ["O", 0.3417, 0.1888, 0.6375], ["Y", 0.6601, 0.6937, 0.6725], ["O", 0.3224, 0.0934, 0.7542], ["O", 0.0268, 0.0061, 0.7863], ["O", 0.0047, 0.4218, 0.7945], ["O", 0.3584, 0.1799, 0.9638], ["Y", 0.2869, 0.8699, 0.7345], ["Y", 0.7912, 0.3146, 0.6739], ["O", 0.4772, 0.5001, 0.8533], ["O", 0.4892, 0.9831, 0.9612], ["O", 0.1784, 0.4222, 0.7291], ["O", 0.6158, 0.8193, 0.7071], ["O", 0.8674, 0.7771, 0.8499], ["O", 0.4765, 0.0127, 0.6405], ["O", 0.8781, 0.3228, 0.9131], ["O", 0.8248, 0.6764, 0.6411], ["O", 0.1547, 0.3792, 0.9005], ["O", 0.5706, 0.2055, 0.9008], ["Er", 0.5284, 0.3468, 0.9306], ["O", 0.246, 0.1944, 0.6918], ["Y", 0.5027, 0.886, 0.6744], ["Y", 0.7586, 0.3411, 0.8051], ["Y", 0.4673, 0.5003, 0.8025], ["O", 0.0243, 0.514, 0.9645], ["O", 0.4368, 0.6874, 0.8001], ["O", 0.8458, 0.6727, 0.9632], ["O", 0.2274, 0.6747, 0.7605], ["Er", 0.2695, 0.0114, 0.6678], ["Er", 0.572, 0.1774, 0.7341], ["O", 0.1122, 0.8142, 0.8163], ["O", 0.2138, 0.5285, 0.8457], ["O", 0.4287, 0.0238, 0.6992]]}, "structure_after_r2scan": {"lattice_angstrom": [[9.228, 5.328, 0.0], [-9.228, 5.328, 0.0], [0.0, 0.0, 45.321]], "sites_fractional": [["Si", 0.0005, 0.5011, 0.6054], ["Si", 0.1617, 0.8283, 0.6043], ["Si", 0.0026, 0.9987, 0.6055], ["Si", 0.1659, 0.3333, 0.606], ["Si", 0.3352, 0.6706, 0.6054], ["Si", 0.333, 0.1688, 0.6029], ["Si", 0.5006, 0.5032, 0.6037], ["Si", 0.6646, 0.8388, 0.6059], ["Si", 0.4964, 0.004, 0.6055], ["Si", 0.6641, 0.3369, 0.6059], ["Si", 0.8297, 0.6689, 0.6049], ["Si", 0.8349, 0.169, 0.607], ["C", 0.167, 0.6658, 0.591], ["C", 0.329, 0.9988, 0.5908], ["C", 0.1651, 0.1678, 0.591], ["C", 0.3317, 0.5011, 0.5917], ["C", 0.4995, 0.8377, 0.5914], ["C", 0.5001, 0.3359, 0.5903], ["C", 0.6657, 0.6718, 0.5909], ["C", 0.8351, 0.0024, 0.5927], ["C", 0.6675, 0.1696, 0.5926], ["C", 0.8329, 0.5021, 0.5919], ["C", 0.998, 0.8325, 0.5908], ["C", 0.9997, 0.3338, 0.5919], ["Si", 0.1668, 0.6663, 0.5493], ["Si", 0.3324, 0.9992, 0.5492], ["Si", 0.1659, 0.1669, 0.5493], ["Si", 0.3325, 0.4999, 0.5495], ["Si", 0.4998, 0.834, 0.5496], ["Si", 0.5004, 0.3338, 0.5489], ["Si", 0.6666, 0.668, 0.5493], ["Si", 0.8336, 0.0004, 0.55], ["Si", 0.6672, 0.1673, 0.55], ["Si", 0.8332, 0.5002, 0.5497], ["Si", 0.9995, 0.8332, 0.5492], ["Si", 0.9998, 0.3331, 0.5498], ["C", 0.1667, 0.5, 0.5353], ["C", 0.3333, 0.8333, 0.5353], ["C", 0.1667, 1.0, 0.5353], ["C", 0.3333, 0.3333, 0.5353], ["C", 0.5, 0.6667, 0.5353], ["C", 0.5, 0.1667, 0.5353], ["C", 0.6667, 0.5, 0.5353], ["C", 0.8333, 0.8333, 0.5353], ["C", 0.6667, 1.0, 0.5353], ["C", 0.8333, 0.3333, 0.5353], ["C", 0.0, 0.6667, 0.5353], ["C", 0.0, 0.1667, 0.5353], ["Si", 0.1667, 0.5, 0.4936], ["Si", 0.3333, 0.8333, 0.4936], ["Si", 0.1667, 1.0, 0.4936], ["Si", 0.3333, 0.3333, 0.4936], ["Si", 0.5, 0.6667, 0.4936], ["Si", 0.5, 0.1667, 0.4936], ["Si", 0.6667, 0.5, 0.4936], ["Si", 0.8333, 0.8333, 0.4936], ["Si", 0.6667, 1.0, 0.4936], ["Si", 0.8333, 0.3333, 0.4936], ["Si", 0.0, 0.6667, 0.4936], ["Si", 0.0, 0.1667, 0.4936], ["C", 0.1667, 0.6667, 0.4796], ["C", 0.3333, 0.0, 0.4796], ["C", 0.1667, 0.1667, 0.4796], ["C", 0.3333, 0.5, 0.4796], ["C", 0.5, 0.8333, 0.4796], ["C", 0.5, 0.3333, 0.4796], ["C", 0.6667, 0.6667, 0.4796], ["C", 0.8333, 0.0, 0.4796], ["C", 0.6667, 0.1667, 0.4796], ["C", 0.8333, 0.5, 0.4796], ["C", 0.0, 0.8333, 0.4796], ["C", 0.0, 0.3333, 0.4796], ["Si", 0.1667, 0.6667, 0.438], ["Si", 0.3333, 0.0, 0.438], ["Si", 0.1667, 0.1667, 0.438], ["Si", 0.3333, 0.5, 0.438], ["Si", 0.5, 0.8333, 0.438], ["Si", 0.5, 0.3333, 0.438], ["Si", 0.6667, 0.6667, 0.438], ["Si", 0.8333, 0.0, 0.438], ["Si", 0.6667, 0.1667, 0.438], ["Si", 0.8333, 0.5, 0.438], ["Si", 0.0, 0.8333, 0.438], ["Si", 0.0, 0.3333, 0.438], ["C", 1.0, 0.5, 0.4242], ["C", 0.1667, 0.8333, 0.4242], ["C", 0.0, 0.0, 0.4242], ["C", 0.1667, 0.3333, 0.4242], ["C", 0.3333, 0.6667, 0.4242], ["C", 0.3333, 0.1667, 0.4242], ["C", 0.5, 0.5, 0.4242], ["C", 0.6667, 0.8333, 0.4242], ["C", 0.5, 1.0, 0.4242], ["C", 0.6667, 0.3333, 0.4242], ["C", 0.8333, 0.6667, 0.4242], ["C", 0.8333, 0.1667, 0.4242], ["Si", 1.0, 0.5, 0.3824], ["Si", 0.1667, 0.8333, 0.3824], ["Si", 0.0, 0.0, 0.3824], ["Si", 0.1667, 0.3333, 0.3824], ["Si", 0.3333, 0.6667, 0.3824], ["Si", 0.3333, 0.1667, 0.3824], ["Si", 0.5, 0.5, 0.3824], ["Si", 0.6667, 0.8333, 0.3824], ["Si", 0.5, 1.0, 0.3824], ["Si", 0.6667, 0.3333, 0.3824], ["Si", 0.8333, 0.6667, 0.3824], ["Si", 0.8333, 0.1667, 0.3824], ["C", 0.1667, 0.6667, 0.3685], ["C", 0.3333, 0.0, 0.3685], ["C", 0.1667, 0.1667, 0.3685], ["C", 0.3333, 0.5, 0.3685], ["C", 0.5, 0.8333, 0.3685], ["C", 0.5, 0.3333, 0.3685], ["C", 0.6667, 0.6667, 0.3685], ["C", 0.8333, 0.0, 0.3685], ["C", 0.6667, 0.1667, 0.3685], ["C", 0.8333, 0.5, 0.3685], ["C", 0.0, 0.8333, 0.3685], ["C", 0.0, 0.3333, 0.3685], ["H", 0.1667, 0.6667, 0.3449], ["H", 0.3333, 0.0, 0.3449], ["H", 0.1667, 0.1667, 0.3449], ["H", 0.3333, 0.5, 0.3449], ["H", 0.5, 0.8333, 0.3449], ["H", 0.5, 0.3333, 0.3449], ["H", 0.6667, 0.6667, 0.3449], ["H", 0.8333, 0.0, 0.3449], ["H", 0.6667, 0.1667, 0.3449], ["H", 0.8333, 0.5, 0.3449], ["H", 0.0, 0.8333, 0.3449], ["H", 0.0, 0.3333, 0.3449], ["Si", 0.004, 0.5, 0.9994], ["Si", 0.1671, 0.8333, 0.999], ["Si", 0.9986, 0.9988, 0.9985], ["Si", 0.166, 0.3309, 0.0003], ["Si", 0.3316, 0.6615, 0.001], ["Si", 0.3367, 0.1655, 0.9994], ["Si", 0.4995, 0.4969, 0.9984], ["Si", 0.6648, 0.8314, 0.9996], ["Si", 0.4978, 0.9946, 0.9992], ["Si", 0.6697, 0.3308, 0.9985], ["Si", 0.8344, 0.6646, 0.999], ["Si", 0.8341, 0.1653, 0.0012], ["C", 0.1676, 0.6676, 0.0137], ["C", 0.3337, 0.9983, 0.0133], ["C", 0.1672, 0.1638, 0.0127], ["C", 0.3338, 0.4963, 0.0138], ["C", 0.4986, 0.8302, 0.0137], ["C", 0.5031, 0.3327, 0.0127], ["C", 0.6664, 0.664, 0.0127], ["C", 0.8335, 0.9978, 0.0136], ["C", 0.6649, 0.1634, 0.0131], ["C", 0.8344, 0.4981, 0.0128], ["C", 0.0, 0.8329, 0.0126], ["C", 0.001, 0.3326, 0.0141], ["Si", 0.1667, 0.6672, 0.0554], ["Si", 0.3334, 0.9994, 0.0552], ["Si", 0.1664, 0.1657, 0.0551], ["Si", 0.3336, 0.4992, 0.0555], ["Si", 0.4997, 0.833, 0.0554], ["Si", 0.5009, 0.3335, 0.055], ["Si", 0.6664, 0.6658, 0.0549], ["Si", 0.8336, 0.9993, 0.0554], ["Si", 0.6657, 0.166, 0.0552], ["Si", 0.8332, 0.4995, 0.055], ["Si", 1.0, 0.8334, 0.055], ["Si", 0.0003, 0.3335, 0.0556], ["C", 0.1667, 0.5, 0.0693], ["C", 0.3333, 0.8333, 0.0693], ["C", 0.1667, 1.0, 0.0693], ["C", 0.3333, 0.3333, 0.0693], ["C", 0.5, 0.6667, 0.0693], ["C", 0.5, 0.1667, 0.0693], ["C", 0.6667, 0.5, 0.0693], ["C", 0.8333, 0.8333, 0.0693], ["C", 0.6667, 1.0, 0.0693], ["C", 0.8333, 0.3333, 0.0693], ["C", 0.0, 0.6667, 0.0693], ["C", 0.0, 0.1667, 0.0693], ["Si", 0.1667, 0.5, 0.1111], ["Si", 0.3333, 0.8333, 0.1111], ["Si", 0.1667, 1.0, 0.1111], ["Si", 0.3333, 0.3333, 0.1111], ["Si", 0.5, 0.6667, 0.1111], ["Si", 0.5, 0.1667, 0.1111], ["Si", 0.6667, 0.5, 0.1111], ["Si", 0.8333, 0.8333, 0.1111], ["Si", 0.6667, 1.0, 0.1111], ["Si", 0.8333, 0.3333, 0.1111], ["Si", 0.0, 0.6667, 0.1111], ["Si", 0.0, 0.1667, 0.1111], ["C", 0.1667, 0.6667, 0.125], ["C", 0.3333, 0.0, 0.125], ["C", 0.1667, 0.1667, 0.125], ["C", 0.3333, 0.5, 0.125], ["C", 0.5, 0.8333, 0.125], ["C", 0.5, 0.3333, 0.125], ["C", 0.6667, 0.6667, 0.125], ["C", 0.8333, 0.0, 0.125], ["C", 0.6667, 0.1667, 0.125], ["C", 0.8333, 0.5, 0.125], ["C", 0.0, 0.8333, 0.125], ["C", 0.0, 0.3333, 0.125], ["Si", 0.1667, 0.6667, 0.1667], ["Si", 0.3333, 0.0, 0.1667], ["Si", 0.1667, 0.1667, 0.1667], ["Si", 0.3333, 0.5, 0.1667], ["Si", 0.5, 0.8333, 0.1667], ["Si", 0.5, 0.3333, 0.1667], ["Si", 0.6667, 0.6667, 0.1667], ["Si", 0.8333, 0.0, 0.1667], ["Si", 0.6667, 0.1667, 0.1667], ["Si", 0.8333, 0.5, 0.1667], ["Si", 0.0, 0.8333, 0.1667], ["Si", 0.0, 0.3333, 0.1667], ["C", 1.0, 0.5, 0.1804], ["C", 0.1667, 0.8333, 0.1804], ["C", 0.0, 0.0, 0.1804], ["C", 0.1667, 0.3333, 0.1804], ["C", 0.3333, 0.6667, 0.1804], ["C", 0.3333, 0.1667, 0.1804], ["C", 0.5, 0.5, 0.1804], ["C", 0.6667, 0.8333, 0.1804], ["C", 0.5, 1.0, 0.1804], ["C", 0.6667, 0.3333, 0.1804], ["C", 0.8333, 0.6667, 0.1804], ["C", 0.8333, 0.1667, 0.1804], ["Si", 1.0, 0.5, 0.2222], ["Si", 0.1667, 0.8333, 0.2222], ["Si", 0.0, 0.0, 0.2222], ["Si", 0.1667, 0.3333, 0.2222], ["Si", 0.3333, 0.6667, 0.2222], ["Si", 0.3333, 0.1667, 0.2222], ["Si", 0.5, 0.5, 0.2222], ["Si", 0.6667, 0.8333, 0.2222], ["Si", 0.5, 1.0, 0.2222], ["Si", 0.6667, 0.3333, 0.2222], ["Si", 0.8333, 0.6667, 0.2222], ["Si", 0.8333, 0.1667, 0.2222], ["C", 0.1667, 0.6667, 0.2361], ["C", 0.3333, 0.0, 0.2361], ["C", 0.1667, 0.1667, 0.2361], ["C", 0.3333, 0.5, 0.2361], ["C", 0.5, 0.8333, 0.2361], ["C", 0.5, 0.3333, 0.2361], ["C", 0.6667, 0.6667, 0.2361], ["C", 0.8333, 0.0, 0.2361], ["C", 0.6667, 0.1667, 0.2361], ["C", 0.8333, 0.5, 0.2361], ["C", 0.0, 0.8333, 0.2361], ["C", 0.0, 0.3333, 0.2361], ["H", 0.1667, 0.6667, 0.2597], ["H", 0.3333, 0.0, 0.2597], ["H", 0.1667, 0.1667, 0.2597], ["H", 0.3333, 0.5, 0.2597], ["H", 0.5, 0.8333, 0.2597], ["H", 0.5, 0.3333, 0.2597], ["H", 0.6667, 0.6667, 0.2597], ["H", 0.8333, 0.0, 0.2597], ["H", 0.6667, 0.1667, 0.2597], ["H", 0.8333, 0.5, 0.2597], ["H", 0.0, 0.8333, 0.2597], ["H", 0.0, 0.3333, 0.2597], ["O", 0.0059, 0.5026, 0.6419], ["Y", 0.4261, 0.0506, 0.8634], ["Er", 0.6972, 0.5238, 0.8592], ["O", 0.6754, 0.3271, 0.9612], ["Y", 0.2227, 0.0384, 0.8013], ["O", 0.6559, 0.845, 0.6425], ["O", 0.2431, 0.2648, 0.7964], ["O", 0.3857, 0.4962, 0.6936], ["O", 0.7406, 0.7572, 0.7597], ["Y", 0.6732, 0.1177, 0.9308], ["O", 0.9928, 0.176, 0.8473], ["O", 0.2435, 0.0783, 0.8502], ["O", 0.5081, 0.5095, 0.6397], ["O", 0.4899, 0.9203, 0.7556], ["Y", 0.8425, 0.957, 0.8653], ["Y", 0.7956, 0.8074, 0.9338], ["O", 0.7308, 0.3363, 0.7562], ["Y", 0.4326, 0.3372, 0.6719], ["O", 0.6311, 0.8672, 0.8463], ["O", 0.5783, 0.3281, 0.706], ["O", 0.1632, 0.3301, 0.6432], ["Er", 0.9329, 0.8345, 0.7305], ["O", 0.3006, 0.2519, 0.9093], ["Er", 0.4182, 0.678, 0.8588], ["Y", 0.3853, 0.615, 0.7348], ["O", 0.656, 0.3432, 0.6422], ["O", 0.6633, 0.8326, 0.9638], ["O", 0.7891, 0.0053, 0.9093], ["O", 0.4545, 0.4512, 0.7528], ["Er", 0.0003, 0.1939, 0.7996], ["O", 0.9522, 0.4599, 0.6982], ["Y", 0.0767, 0.8107, 0.8668], ["O", 0.0178, 0.9967, 0.6421], ["O", 0.2627, 0.912, 0.8998], ["O", 0.6865, 0.1025, 0.7068], ["Y", 0.9932, 0.2052, 0.9316], ["Er", 0.8746, 0.7388, 0.7979], ["O", 0.8453, 0.1743, 0.6442], ["O", 0.1737, 0.8434, 0.9622], ["O", 0.7955, 0.3945, 0.8489], ["O", 0.9341, 0.653, 0.7573], ["Er", 0.1852, 0.6312, 0.8082], ["Er", 0.9889, 0.4106, 0.8717], ["O", 0.0076, 0.6078, 0.8901], ["Er", 0.2562, 0.2568, 0.7393], ["O", 0.6853, 0.5291, 0.9074], ["Er", 0.1973, 0.5151, 0.6718], ["Y", 0.235, 0.2901, 0.8648], ["O", 0.7928, 0.654, 0.7021], ["O", 0.5237, 0.1156, 0.8175], ["O", 0.919, 0.0183, 0.7156], ["Y", 0.8752, 0.512, 0.9316], ["Y", 0.6868, 0.5105, 0.7416], ["O", 0.3988, 0.6861, 0.9056], ["Y", 0.7165, 0.959, 0.7397], ["Er", 0.3218, 0.4921, 0.9337], ["O", 0.1635, 0.3299, 0.9639], ["Y", 0.1834, 0.0205, 0.9309], ["O", 0.676, 0.5056, 0.8049], ["Er", 0.9929, 0.4632, 0.7467], ["Er", 0.9655, 0.6505, 0.6712], ["O", 0.2886, 0.7, 0.7019], ["Y", 0.0049, 0.133, 0.673], ["Y", 0.3251, 0.8051, 0.9345], ["O", 0.4892, 0.486, 0.9616], ["O", 0.3479, 0.8276, 0.8411], ["O", 0.325, 0.6488, 0.9648], ["O", 0.9879, 0.9145, 0.8994], ["O", 0.1451, 0.8103, 0.6407], ["O", 0.34, 0.6763, 0.642], ["O", 0.7686, 0.0852, 0.7875], ["O", 0.0928, 0.8312, 0.7017], ["O", 0.9949, 0.9994, 0.9608], ["Y", 0.5456, 0.9209, 0.8054], ["O", 0.8352, 0.1664, 0.9653], ["O", 0.3347, 0.1719, 0.6387], ["Y", 0.6463, 0.6798, 0.671], ["O", 0.3046, 0.069, 0.7548], ["O", 0.0026, 0.9808, 0.7888], ["O", 0.9853, 0.3999, 0.795], ["O", 0.3459, 0.1663, 0.9632], ["Y", 0.2546, 0.8391, 0.7346], ["Y", 0.7605, 0.2817, 0.6746], ["O", 0.4614, 0.4776, 0.8523], ["O", 0.4921, 0.983, 0.9624], ["O", 0.1438, 0.3762, 0.7363], ["O", 0.5858, 0.7848, 0.7077], ["O", 0.8476, 0.7498, 0.8482], ["O", 0.4839, 0.01, 0.6413], ["O", 0.8673, 0.3094, 0.9124], ["O", 0.8219, 0.6729, 0.6412], ["O", 0.1436, 0.3716, 0.9003], ["O", 0.5408, 0.1718, 0.9028], ["Er", 0.5113, 0.3273, 0.9308], ["O", 0.2211, 0.1715, 0.6941], ["Y", 0.4875, 0.8753, 0.6757], ["Y", 0.7384, 0.3079, 0.8042], ["Y", 0.4528, 0.4799, 0.8016], ["O", 0.0135, 0.5062, 0.9638], ["O", 0.4159, 0.663, 0.8018], ["O", 0.8393, 0.6669, 0.9624], ["O", 0.2041, 0.6451, 0.7604], ["Er", 0.24, 0.9941, 0.6691], ["Er", 0.5393, 0.1435, 0.734], ["O", 0.0936, 0.7861, 0.8148], ["O", 0.1955, 0.5041, 0.8456], ["O", 0.3939, 0.9956, 0.6999]]}, "definitions": "The barrier for holes is the channel's valence edge less the insulator's, and that for electrons is the insulator's conduction edge less the channel's. By our own rule, the glass's valence edge passes over one filled level for every 20 anions, which in oxides usually puts it 0.2 to 0.7 eV under the highest, and with nitrogen can put it further. Its conduction edge passes over up to as many empty levels that are spread over fewer than ten atoms.", "run_times": ["r²SCAN and HSE06 on the channel's crystal in our DFT code (8 atoms): 8 s on 16 vCPUs (Intel Xeon).", "melt, quench and vibrations of the glass with PET-MAD, 6 runs (100 atoms): 2,174 to 2,250 s each on 4 vCPUs (AMD EPYC).", "r²SCAN relaxation of the glass in our DFT code, 6 runs (100 atoms): 109 to 441 s each on 16 vCPUs (AMD EPYC, Intel Xeon).", "levels of the glass in our DFT code, once with HSE06 and twice with dielectric-dependent PBE0, 6 runs (100 atoms): 219 to 550 s each on 16 vCPUs (AMD EPYC, Intel Xeon).", "melt and quench of the insulator on the channel with PET-MAD, 10 runs (275 atoms): 1,097 to 1,901 s each on 16 vCPUs (AMD EPYC).", "r²SCAN relaxation of the stack in our DFT code, 10 runs (371 atoms): 207 to 503 s each on 16 vCPUs (AMD EPYC, Intel Xeon)."]}